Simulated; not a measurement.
{"formula": "ZrS2", "space_group": "P-3m1", "property": "refractive index and optical absorption", "method": {"name": "r²SCAN+rVV10 by independent particles, moved to HSE06's gap, without excitons, local fields, phonons or spin–orbit coupling", "program": "dft", "known_error": "In our tests on 54 crystals with direct gaps over 1.2 eV, it missed the refractive index measured below the gap by 3% on average, while Abbe numbers were about a quarter too high, and absorption near the edge was often only half the measured."}, "notes": ["Local fields would lower the index and the absorption most for light polarised perpendicular to its layers. In our tests on four layered semiconductors, that index less the one within the layers was 0.2 to 0.6 too high, so a large birefringence may be half the real one, and a small one many times too small or of the wrong sign.", "The onsets share the error of HSE06's gap. In our tests on 150 semiconductors to which it gave 1 to 4 eV, HSE06 missed the measured gap by 0.3 eV on average, and was up to about 1 eV too narrow in ionic ones.", "The remaining notes are on the crystal's structure and ground state.", "A crystal with this formula and space group has been made, but this one began from another, predicted structure, and needn't have the same arrangement of atoms.", "The gap in r²SCAN+rVV10 is typically 20 to 30% too narrow, by our tests."], "values": {"refractive_index_at_long_wavelengths": 2.84, "electronic_permittivity": 8.09, "refractive_index_at_589_nm": 3.3, "refractive_index_at_589_nm_by_polarisation": {"across c": 3.47, "along c": 2.93}, "birefringence_at_long_wavelengths": 0.388, "birefringence_at_589_nm": 0.538, "abbe_number": null, "onset_of_direct_absorption_at_1_per_μm_eV": 2.5, "onset_above_band_gap_eV": 0.83, "onset_of_direct_absorption_at_10_per_μm_eV": 2.59, "direct_absorption_at_589_nm_per_μm": 0, "efficiency_of_an_ideal_solar_cell_0.5_μm_thick_by_direct_absorption_percent": 7.9}, "measured": ["Measured: electronic permittivity 9.23 (in the basal plane, infrared reflectivity).", "Measured: refractive index 3.14 (at 589 nm, middle principal value).", "Measured: refractive index 3.14 (in the basal plane).", "Measured: refractive index 1.74 (along c).", "Measured: refractive index 1.74 (at 589 nm, least principal value)."], "structure": {"cell": {"a": 3.674, "c": 5.862}, "sites": [["Zr", "1a", 0, 0, 0], ["S", "2d", "1/3", "2/3", 0.2461]], "relaxed_in": "r²SCAN+rVV10", "starting_structure": "a guess, made by putting other elements into another crystal's structure, and relaxing or resizing it with learned potentials"}, "ground_state": {"method": "r²SCAN+rVV10", "program": "dft", "energy_above_hull_meV_per_atom": 0, "magnetic_order": "none"}, "notes_on_the_results": {"notes": ["Every transition is moved up by 0.59 eV, which makes the least direct gap 2.39 eV, as in HSE06. The band gap in HSE06 is 1.67 eV, and without phonons nothing is absorbed between the two.", "The transition across r²SCAN+rVV10's least direct gap, at Γ, is weak: its Kane energy 2|p|²/m is 0.15 eV, as a mean over polarisations (0.22 across c and 0.00 along c). That is summed over the 2 transitions within about 0.03 eV of the lowest. The first transition at that point whose mean Kane energy is 1 eV or more lies 0.19 eV higher.", "The polarisations' onsets lie close together: their spread, from where one reaches 1 per μm to where all do, is 0.02 eV.", "Up to 9 eV, the mean ε₂, smoothed, has peaks of 15 at 3.3 eV and 11 at 6.4 eV.", "The mean index rises by 0.9587 from 656 to 486 nm, for an Abbe number of 2.4, which doesn't count, since the crystal absorbs at or near those wavelengths.", "Sunlight (AM1.5G) offers 23.3 mA/cm² above the band gap of 1.67 eV, of which a film 500 nm thick on a mirror, with no reflection at its front, absorbs 6.4 by direct transitions. With only the radiative loss of a perfect absorber with that gap, a film's efficiency would be 7.9%. With so indirect a gap a real film also absorbs with a phonon's help, as silicon does, and could be far more efficient.", "The remaining notes are on the crystal's structure and ground state.", "The crystal's relaxation began in space group P-3m1 with 9 atoms in the primitive cell, and ended within 0.03 Å of a smaller cell in that group."]}, "run_times": {"this_property": ["HSE06 single point with band energies (3 atoms, 288 k-points, bands at 3 k-points): 8 s on 16 vCPUs (AMD EPYC).", "r²SCAN+rVV10 single point with independent-particle optics, 2 runs (3 atoms, 288 k-points): 5 s (1 k-point for the optics, 11 empty bands) and 16 s (19 empty bands) on 4 vCPUs (AMD EPYC).", "Together these used 3.5 vCPU-minutes."]}}